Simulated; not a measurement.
{"formula": "CrOCl", "space_group": "Pmmn", "property": "relaxed structure and ground state", "method": {"name": "r²SCANh", "program": "dft", "in_general": "The crystal is relaxed with density functional theory in a plane-wave PAW code, using r²SCANh, a hybrid of r²SCAN with a tenth of exact exchange, with spin. DFT starts from a learned potential's guess (PET-MAD or PET-OMat) where that lies near the starting structure, and from the starting structure too where the guess goes far. A few collinear magnetic orders are tried wherever a moment survives, and the relaxation keeps the starting symmetry unless such an order lowers it. All this is at 0 K, for perfectly ordered crystals, without zero-point energy, spin–orbit coupling, a Hubbard U or long-range dispersion forces. Here r²SCAN relaxes each crystal first and searches its magnetic orders. r²SCANh then relaxes it again on a coarser k-mesh, and its energy is corrected to the usual mesh by the change that r²SCAN shows between the two. That leaves an error of about 2 meV per atom in an insulator, and up to 20 in a metal. Where both functionals give a crystal no moments and a gap of over 0.15 eV, and r²SCAN shows that the coarser mesh displaces its structure, that is corrected in the same way."}, "values": {"volume_Å3_per_atom": 16.44, "density_g_per_cm3": 3.48, "formation_energy_eV_per_atom": -2.086, "band_gap_eV": 2.88, "least_direct_gap_eV": 3.06, "magnetic_order": "ferromagnetic", "net_spin_moment_μB_per_formula_unit": 3.0, "largest_atomic_spin_moment_μB": 2.46}, "structure": {"origin_choice": 2, "cell": {"a": 3.188, "b": 3.856, "c": 8.027}, "sites": [["Cr", "2a", 0.25, 0.25, 0.1041], ["O", "2b", 0.25, 0.75, 0.0512], ["Cl", "2b", 0.25, 0.75, 0.6852]], "relaxed_in": "r²SCANh", "starting_structure": "a calculated one from the Materials Project", "before_relaxation": {"space_group": "Pmmn", "origin_choice": 2, "cell": {"a": 3.19, "b": 3.867, "c": 7.952}, "sites": [["Cr", "2a", 0.25, 0.25, 0.106], ["O", "2b", 0.25, 0.75, 0.0522], ["Cl", "2b", 0.25, 0.75, 0.6814]]}}, "notes_on_the_results": {"notes": ["Relaxed CrOCl: space group Pmmn, 6 atoms in the primitive cell, 16.44 Å³ per atom, 3.48 g/cm³", "Neighbours: Cr has 4 O (2 at 1.97 and 2 at 2.02 Å) and 2 Cl at 2.32 Å [CrO₄Cl₂ octahedron, angles 82 to 104°]. O has 4 Cr (2 at 1.97 and 2 at 2.02 Å). Cl has 2 Cr at 2.32 Å (87° apart). The shortest Cr–Cr distance is 3.01 Å.", "The strongest bonds, judged by their lengths, form layers, and the shortest contact between those is Cl–Cl at 3.88 Å.", "Formation energy: −2.086 eV per atom, from antiferromagnetic bcc Cr (space group Im-3m), O₂ molecules and Cl₂ molecules.", "Magnetism: undecided, since r²SCANh can't rank its best parallel and opposed orders. The results here are for the one that is ferromagnetic, with a net moment of 3.00 μB per formula unit (μ₀M = 0.709 T). The pairs that O bridges at over 140° are Cr–O–Cr at 3.86 Å (155°). The moments within atomic spheres, whose radii are about 0.4 of each atom's shortest bond and so grow with it, are Cr 2.46 μB. r²SCAN searched the magnetic orders from ten collinear starts, and its best with opposed spins was then relaxed in r²SCANh too. In r²SCANh that lies within 0.1 meV per Cr of parallel spins, which is too little to rank them. In r²SCAN itself, the best order with opposed spins lies within 0.1 meV per Cr of parallel spins.", "r²SCAN had relaxed the crystal to 16.48 Å³ per atom.", "Band gap (r²SCANh): 2.88 eV, indirect, from the zone-boundary point k = (0, 0, 0.5) to a point near k = (0.31, 0, 0.5). Both edges belong to the majority spin. The least direct gap within one spin is 3.06 eV, at the zone-boundary point k = (0, 0, 0.5). On this structure r²SCAN's gap is 1.59 eV, and its least direct gap within one spin is 1.75 eV. Here k is in the reciprocal axes of the conventional cell."]}, "run_times": {"this_calculation": ["r²SCAN single point, 16 runs: from 3 s (6 atoms, 60 k-points, light settings) to 11 s (12 atoms, 200 k-points, spin-polarised) on 4 vCPUs (AMD EPYC), summing to 93 s.", "r²SCAN relaxation (6 atoms, 80 k-points, spin-polarised, 8 steps): 10 s on 4 vCPUs (AMD EPYC).", "r²SCAN relaxation, 5 runs (spin-polarised): from 4 s (6 atoms, 448 k-points, 2 steps) to 11 s (24 atoms, 24 k-points, 7 steps) on 16 vCPUs (AMD EPYC), summing to 38 s.", "r²SCANh single point, 2 runs (spin-polarised): 10 s (6 atoms, 72 k-points) and 34 s (12 atoms, 36 k-points) on 16 vCPUs (AMD EPYC).", "PBEsol+U single point, 2 runs (spin-polarised): 4 s (6 atoms, 30 k-points) and 5 s (12 atoms, 18 k-points) on 4 vCPUs (AMD EPYC).", "r²SCANh single point, 2 runs (spin-polarised): 49 s (12 atoms, 36 k-points) and 88 s (6 atoms, 72 k-points) on 16 vCPUs (AMD EPYC).", "r²SCANh relaxation, 2 runs (spin-polarised, 5 steps): 38 s (6 atoms, 72 k-points) and 43 s (12 atoms, 36 k-points) on 16 vCPUs.", "r²SCAN single point with band energies, 3 runs (6 atoms, 378 k-points, spin-polarised): from 9 s (bands at 20 k-points) to 12 s (bands at 110 k-points) on 4 vCPUs (AMD EPYC), summing to 30 s.", "r²SCANh single point with band energies (6 atoms, 64 k-points, bands at 2 k-points, spin-polarised): 12 s on 16 vCPUs (AMD EPYC).", "Together these used 93 vCPU-minutes."]}}